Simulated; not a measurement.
{"film": "amorphous In–Zn oxide (In:Zn = 5:1)", "defect": "an added water molecule", "method": "Plane-wave PAW DFT in our DFT code, at the one k-point (¼, ¼, ¼) and at the film's own fixed lattice. r²SCAN found the structures, with the middle of a smooth cutoff at 330 eV in the searches and then at 540 eV. HSE06, DD-PBE0 and HISS are single points at those structures, at 510 eV. DD-PBE0 has 1/ε∞ = 0.244 of exact exchange, by the film's calculated ε∞, and HISS is a double range-separated hybrid. An even number of electrons was relaxed without spin, and then tested for a lower magnetic state in r²SCAN, but not in the hybrids. \"HSE06, relaxed\" is no single point, but has each structure converged again in HSE06. At each charge DFT relaxed starting structures about the site. Where a first round of those gave a form of the wanted sort, with an even number of electrons, a learned potential proposed more. The lowest form of that sort was taken, which needn't be the lowest in the cell. Where hops were searched, it then settled, step by step, into any lower minimum that it reaches with its charge kept, either over less than 0.2 eV or, if that minimum is no hop away, by a way no higher than its lowest hop. The film wasn't annealed about it. Only the neutral molecule was searched, whole or split into two hydroxyls. For those, each H in turn was also tried on every O within 6 Å of the chosen one, so they needn't be neighbours. The first starts lay within about 3.5 Å of the chosen O, and were followed wherever they relaxed to. No dispersion correction was added, which would lower a molecule's energy in the film. Its turning and rattling are treated as harmonic vibrations, which is crude in a wide void. A formation energy counts from the free molecule at rest. A site that has no such form, as one that traps nothing, has no value. Two sites that lead to one form count once. Each quantity is over the sites that have it in all the methods shown, if there are at least four, and a method that lacks over a fifth of its sites isn't shown. Any groups are by the metals about the defect's anion, or for a level or a filling about the O that was taken out.", "film's_making": "The film is modelled by 7 cubic, periodic and stoichiometric cells of 174 atoms, with no surface and no hydrogen of their own. A learned potential cooled each from a melt, at 30 K/ps from 1,900 to 700 K, at no pressure. Most compositions were cooled more slowly, but those like this one then tend to crystallise. 1 more of this film's cells was dropped for beginning to crystallise. r²SCAN relaxed the cells to zero pressure, though a cube keeps a shear stress of about 1 GPa, and aged them: it put a vacancy (neutral, and +2) or a proton at each O, or a hydride beside each metal atom, relaxed, undid that and relaxed again, and kept any form that was over 0.04 eV lower with no O–O or metal–metal bond. A wider search can still find lower ones. A sputtered or ALD film isn't made so, and its structure may differ.", "known_errors": {"levels": "At 30 sites of ten such defects in three compositions, r²SCAN's search was repeated with up to twice the starts and other random shakes. Of their 55 forms, 51 kept their energy within 0.05 eV. The other four differed by 0.3 to 0.5 eV (20 to 35% of r²SCAN's mean gap), two each way, so a search can miss a lower form. In cells four times as large, relaxed again in r²SCAN at the lower cutoff and with no new search, 55 formation energies moved by 0.13 eV, and 39 levels by 0.12 (root mean squares; both about 9% of that gap). Those of charged added O, of two holes and of two trapped electrons moved by up to 0.5. At the same structures, 16 r²SCAN levels differed in VASP by 0.04 eV, and 47 formation energies by 0.08 (root mean squares; 3 and 6% of that gap)."}, "lab_check": {"levels": "No energy or level of this defect in an amorphous film was compared with a measurement, so those and their trends with composition are unchecked. In crystals, the enthalpies of making Zn(OH)₂, GaOOH and In(OH)₃ from their metals' oxides and water vapour were compared with measured ones, at 298 K and with r²SCAN's harmonic modes. HSE06's were 20% off (0.14 eV for each H₂O; a root mean square), within our bar of 0.2 eV, DD-PBE0's 19%, HISS's 18% and r²SCAN's 6%. HSE06's changes between metals were off by 97% of the measured changes (0.2 eV), which misses our bar of 50%, mostly as it binds GaOOH's water too weakly. The other hybrids' were about as far off, and r²SCAN's by 25%."}, "density_g/cm³": 6.63, "sites": "7 in 7 cells, each an O that was chosen beside its cell's widest void", "of_which_are_in_a_lower_form_of_their_cell,_to_which_the_defect_led,_and_needn't_be_typical": 1, "mean_gap_eV": {"r²SCAN": 0.85, "HSE06": 1.87, "DD-PBE0": 2.5, "HISS": 2.77, "HSE06, relaxed": 1.94}, "the formation energy at charge 0, as two hydroxyls, in eV": {"sites": 7, "mean": {"r²SCAN": -1.43, "HSE06": -1.17, "DD-PBE0": -1.18, "HISS": -1.42, "HSE06, relaxed": -1.17}, "standard_deviation": {"r²SCAN": 0.31, "HSE06": 0.29, "DD-PBE0": 0.29, "HISS": 0.25, "HSE06, relaxed": 0.28}, "least": {"r²SCAN": -1.77, "HSE06": -1.54, "DD-PBE0": -1.54, "HISS": -1.74, "HSE06, relaxed": -1.52}, "most": {"r²SCAN": -1.04, "HSE06": -0.77, "DD-PBE0": -0.78, "HISS": -1.09, "HSE06, relaxed": -0.76}}, "the formation energy at charge 0, as a whole molecule, in eV": {"sites": 7, "mean": {"r²SCAN": -0.78, "HSE06": -0.47, "DD-PBE0": -0.48, "HISS": -0.58, "HSE06, relaxed": -0.48}, "standard_deviation": {"r²SCAN": 0.41, "HSE06": 0.43, "DD-PBE0": 0.43, "HISS": 0.43, "HSE06, relaxed": 0.43}, "least": {"r²SCAN": -1.31, "HSE06": -1.03, "DD-PBE0": -1.03, "HISS": -1.14, "HSE06, relaxed": -1.02}, "most": {"r²SCAN": -0.06, "HSE06": 0.29, "DD-PBE0": 0.28, "HISS": 0.21, "HSE06, relaxed": 0.3}}, "the energy of the lowest two hydroxyls over the lowest whole molecule's, in eV": {"sites": 7, "mean": {"r²SCAN": -0.65, "HSE06": -0.7, "DD-PBE0": -0.7, "HISS": -0.84, "HSE06, relaxed": -0.69}, "standard_deviation": {"r²SCAN": 0.41, "HSE06": 0.38, "DD-PBE0": 0.38, "HISS": 0.32, "HSE06, relaxed": 0.38}, "least": {"r²SCAN": -1.27, "HSE06": -1.21, "DD-PBE0": -1.22, "HISS": -1.3, "HSE06, relaxed": -1.23}, "most": {"r²SCAN": -0.18, "HSE06": -0.31, "DD-PBE0": -0.3, "HISS": -0.53, "HSE06, relaxed": -0.32}}}